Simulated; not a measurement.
{"material": "amorphous Ga₂Ti₂O₇ on monolayer WS₂", "family": "amorphous insulators on monolayer channels", "design": {"channel": "WS2", "host": "Ga", "guest": "Ti", "share": 0.5, "nitrogen": 0}, "what": "one cell of amorphous Ga₂Ti₂O₇", "formula": "Ga20Ti20O70", "method": "Quenched from the melt with the learned potential PET-MAD, which also gave the vibrations, and relaxed with its cell in r²SCAN (our DFT code). The gap with vibrations is from one snapshot, so its difference from the gap at rest is noisy. A gap is at Γ. It passes over one filled level for every 20 anions, and up to as many empty ones that are spread over fewer than ten atoms. The optical permittivity is from r²SCAN in VASP.", "check_against_measurements": {"summary": "This method failed its check, against 20 barriers for holes by photoemission on MoS₂ and WS₂ of one or more layers. A change of insulator was 1.31 eV off (root mean square), where 0.5 was allowed and predicting no change gives 1.28. The values were 1.0 eV off, and the worst, one each of TiO₂ and ZnO, 2.5 eV. Three changes of channel on silica were 0.95 eV off, against 0.57. Six conduction edges by internal photoemission were from 0.4 eV too low to 1.4 eV too high. These figures are from before hydrogen was tethered to the anions in the melt. The channel's gap, which the barrier for electrons subtracts, is unchecked, as are the density, the permittivity and the bonds.", "properties": {}}, "caveats": ["By our own rule, a cell is partly crystallised if its cations' strongest Bragg peak is over half a perfect crystal's. Glassy ones have 0.15 to 0.4 of it, and some lie between.", "The hybrid's gaps of these glasses can miss those of real films by about 2 eV either way. Silica's is 9.9 eV against a measured 8.9 (Afanas'ev and Stesmans, 2000)."], "quench_ps": 14.7, "partly_crystallised": false, "density_g_cm3": 4.01, "optical_permittivity_zz": 3.929, "gap_ev": {"r2scan": 3.541, "hse06": 4.833, "dielectric_dependent_pbe0": 5.651, "dielectric_dependent_pbe0_with_vibrations": 5.528}, "cations": {"Ga": {"anions_around": 4.35, "median_bond_angstrom": 1.87}, "Ti": {"anions_around": 5.2, "median_bond_angstrom": 1.936}}, "largest_force_left_ev_angstrom": 0.049, "structure_from_learned_potential": {"lattice_angstrom": [[11.313, 0.0, 0.0], [0.0, 11.313, 0.0], [0.0, 0.0, 11.313]], "sites_fractional": [["Ga", 0.4621, 0.0509, 0.9021], ["O", 0.1681, 0.0757, 0.0411], ["O", 0.3952, 0.718, 0.6967], ["Ti", 0.4067, 0.3735, 0.921], ["O", 0.432, 0.7193, 0.9813], ["Ti", 0.0533, 0.8567, 0.5674], ["O", 0.5985, 0.8036, 0.8158], ["O", 0.2441, 0.1478, 0.3953], ["Ti", 0.6971, 0.444, 0.0127], ["O", 0.5713, 0.6963, 0.2438], ["O", 0.3364, 0.4738, 0.0306], ["O", 0.6004, 0.0834, 0.9931], ["O", 0.5708, 0.2819, 0.5747], ["Ti", 0.9399, 0.309, 0.0601], ["O", 0.8019, 0.3472, 0.6518], ["Ga", 0.208, 0.1932, 0.9198], ["O", 0.9667, 0.213, 0.7982], ["Ti", 0.7441, 0.2507, 0.5408], ["O", 0.4454, 0.4679, 0.8016], ["O", 0.6838, 0.4588, 0.1816], ["Ti", 0.3532, 0.5692, 0.7132], ["O", 0.6988, 0.1009, 0.5905], ["O", 0.3706, 0.8949, 0.389], ["Ti", 0.2755, 0.6545, 0.0074], ["O", 0.338, 0.7512, 0.1775], ["Ga", 0.5187, 0.412, 0.4897], ["O", 0.6629, 0.1936, 0.1857], ["Ga", 0.0683, 0.811, 0.8827], ["O", 0.7971, 0.6642, 0.1343], ["Ti", 0.9913, 0.6484, 0.3999], ["O", 0.697, 0.5703, 0.9216], ["O", 0.3571, 0.933, 0.8273], ["Ti", 0.2443, 0.9832, 0.7167], ["Ga", 0.3221, 0.0299, 0.4764], ["Ti", 0.7326, 0.6086, 0.2653], ["O", 0.9568, 0.9847, 0.6394], ["Ga", 0.0079, 0.036, 0.0486], ["Ga", 0.1432, 0.3999, 0.7332], ["O", 0.3602, 0.0814, 0.6323], ["O", 0.7556, 0.878, 0.6224], ["O", 0.5575, 0.0417, 0.7625], ["O", 0.145, 0.2705, 0.636], ["Ga", 0.4392, 0.7904, 0.8322], ["O", 0.0983, 0.3034, 0.018], ["O", 0.1248, 0.8428, 0.7311], ["Ti", 0.9641, 0.6205, 0.0939], ["Ga", 0.542, 0.0933, 0.1482], ["O", 0.3788, 0.1926, 0.9263], ["O", 0.7967, 0.702, 0.3915], ["O", 0.1936, 0.9556, 0.5554], ["Ga", 0.5271, 0.1198, 0.6186], ["Ga", 0.1915, 0.4198, 0.0908], ["O", 0.9518, 0.9595, 0.1743], ["Ga", 0.5006, 0.6514, 0.3936], ["O", 0.2428, 0.3443, 0.85], ["O", 0.9768, 0.7168, 0.5532], ["Ga", 0.6341, 0.3247, 0.2672], ["O", 0.406, 0.1619, 0.2008], ["O", 0.9354, 0.2917, 0.2104], ["O", 0.021, 0.3341, 0.4385], ["O", 0.546, 0.9444, 0.2272], ["Ti", 0.5549, 0.9346, 0.3866], ["Ti", 0.0275, 0.8796, 0.2826], ["O", 0.7847, 0.3136, 0.9336], ["O", 0.2373, 0.3435, 0.2209], ["O", 0.3371, 0.6449, 0.3913], ["O", 0.4877, 0.3395, 0.3412], ["O", 0.5592, 0.3698, 0.9875], ["Ti", 0.5027, 0.804, 0.1252], ["Ga", 0.7199, 0.7902, 0.4961], ["O", 0.9984, 0.4494, 0.7851], ["O", 0.1279, 0.7854, 0.4097], ["O", 0.786, 0.0603, 0.8217], ["O", 0.8105, 0.823, 0.8542], ["O", 0.1655, 0.0887, 0.7974], ["Ti", 0.8851, 0.3434, 0.7881], ["O", 0.8731, 0.1602, 0.483], ["Ga", 0.7448, 0.1441, 0.9559], ["Ga", 0.6947, 0.933, 0.7648], ["O", 0.2555, 0.6181, 0.8606], ["Ga", 0.2575, 0.5229, 0.4798], ["O", 0.9572, 0.9269, 0.4286], ["Ga", 0.8995, 0.3706, 0.3448], ["O", 0.8893, 0.5289, 0.3138], ["O", 0.999, 0.7231, 0.239], ["O", 0.4973, 0.0663, 0.4583], ["O", 0.8928, 0.1482, 0.0282], ["Ti", 0.7099, 0.7388, 0.9279], ["O", 0.7155, 0.9459, 0.4089], ["O", 0.9977, 0.9561, 0.9083], ["Ti", 0.3394, 0.2608, 0.3019], ["O", 0.8997, 0.47, 0.0485], ["O", 0.6364, 0.8213, 0.0474], ["O", 0.2777, 0.3639, 0.4477], ["O", 0.133, 0.5714, 0.0938], ["Ti", 0.8347, 0.0129, 0.5178], ["O", 0.4146, 0.9577, 0.0488], ["O", 0.9787, 0.7005, 0.9633], ["Ga", 0.2553, 0.9385, 0.0796], ["O", 0.6074, 0.5331, 0.4159], ["O", 0.5568, 0.7855, 0.4738], ["Ga", 0.9489, 0.0522, 0.7862], ["O", 0.2077, 0.524, 0.644], ["O", 0.195, 0.8085, 0.9922], ["O", 0.1095, 0.5538, 0.4132], ["Ti", 0.2725, 0.7893, 0.3229], ["O", 0.1829, 0.912, 0.2288], ["O", 0.744, 0.3319, 0.3932], ["Ti", 0.1513, 0.2658, 0.4832], ["O", 0.417, 0.5146, 0.5626]]}, "structure_after_r2scan": {"lattice_angstrom": [[11.139, -0.094, 0.244], [-0.094, 11.251, -0.039], [0.244, -0.039, 11.479]], "sites_fractional": [["Ga", 0.4619, 0.0532, 0.9026], ["O", 0.1665, 0.0754, 0.0363], ["O", 0.3974, 0.7219, 0.6996], ["Ti", 0.4088, 0.3766, 0.9143], ["O", 0.4302, 0.7178, 0.9795], ["Ti", 0.0516, 0.8576, 0.5701], ["O", 0.5986, 0.8085, 0.8145], ["O", 0.245, 0.1452, 0.4026], ["Ti", 0.698, 0.445, 0.0151], ["O", 0.5673, 0.7029, 0.2501], ["O", 0.3342, 0.4721, 0.0257], ["O", 0.5995, 0.0842, 0.99], ["O", 0.5712, 0.2831, 0.5719], ["Ti", 0.9416, 0.3089, 0.0566], ["O", 0.8062, 0.3479, 0.6509], ["Ga", 0.2075, 0.1945, 0.9142], ["O", 0.9666, 0.218, 0.8068], ["Ti", 0.7492, 0.2547, 0.5386], ["O", 0.4521, 0.4763, 0.7979], ["O", 0.6784, 0.4574, 0.1831], ["Ti", 0.356, 0.5711, 0.7128], ["O", 0.7001, 0.1043, 0.5897], ["O", 0.3721, 0.894, 0.3819], ["Ti", 0.2697, 0.6536, 0.0062], ["O", 0.3363, 0.7452, 0.1755], ["Ga", 0.517, 0.4098, 0.4878], ["O", 0.666, 0.1927, 0.1797], ["Ga", 0.0614, 0.809, 0.8867], ["O", 0.7944, 0.6624, 0.1443], ["Ti", 0.9893, 0.6532, 0.4022], ["O", 0.7057, 0.5674, 0.9196], ["O", 0.3531, 0.9347, 0.83], ["Ti", 0.2435, 0.9775, 0.7192], ["Ga", 0.3268, 0.0278, 0.4771], ["Ti", 0.7306, 0.602, 0.2742], ["O", 0.9605, 0.9916, 0.6392], ["Ga", 0.0031, 0.0358, 0.0505], ["Ga", 0.1419, 0.402, 0.7358], ["O", 0.3606, 0.0794, 0.6325], ["O", 0.7551, 0.882, 0.6203], ["O", 0.5581, 0.046, 0.7617], ["O", 0.1296, 0.2753, 0.6354], ["Ga", 0.436, 0.7923, 0.8359], ["O", 0.1041, 0.3056, 0.0139], ["O", 0.1201, 0.8422, 0.7348], ["Ti", 0.9581, 0.6189, 0.103], ["Ga", 0.5422, 0.0908, 0.145], ["O", 0.3782, 0.1948, 0.9248], ["O", 0.7979, 0.696, 0.3992], ["O", 0.2013, 0.9449, 0.5595], ["Ga", 0.5282, 0.119, 0.618], ["Ga", 0.1921, 0.4174, 0.0997], ["O", 0.9505, 0.9629, 0.1805], ["Ga", 0.496, 0.6515, 0.4], ["O", 0.2492, 0.3418, 0.8359], ["O", 0.9715, 0.7183, 0.5564], ["Ga", 0.6372, 0.3198, 0.2676], ["O", 0.4046, 0.1587, 0.2019], ["O", 0.9459, 0.2914, 0.2055], ["O", 0.0206, 0.3391, 0.4351], ["O", 0.5535, 0.9439, 0.2218], ["Ti", 0.5605, 0.9304, 0.3803], ["Ti", 0.0269, 0.8834, 0.2832], ["O", 0.7837, 0.3137, 0.9337], ["O", 0.2344, 0.3396, 0.2254], ["O", 0.3313, 0.6456, 0.3925], ["O", 0.4881, 0.3326, 0.345], ["O", 0.5576, 0.3726, 0.9839], ["Ti", 0.5053, 0.8008, 0.1269], ["Ga", 0.7188, 0.7917, 0.4979], ["O", 0.9964, 0.4551, 0.7923], ["O", 0.1243, 0.7852, 0.4086], ["O", 0.7916, 0.0587, 0.8212], ["O", 0.8194, 0.8136, 0.8397], ["O", 0.1578, 0.0872, 0.7951], ["Ti", 0.8826, 0.3458, 0.7881], ["O", 0.8798, 0.1635, 0.481], ["Ga", 0.7469, 0.1448, 0.9528], ["Ga", 0.6957, 0.9381, 0.7622], ["O", 0.2521, 0.6157, 0.8612], ["Ga", 0.2509, 0.5245, 0.483], ["O", 0.9615, 0.9287, 0.4329], ["Ga", 0.9063, 0.3718, 0.3376], ["O", 0.8922, 0.5295, 0.3034], ["O", 0.0001, 0.7261, 0.2409], ["O", 0.5033, 0.061, 0.4574], ["O", 0.8892, 0.1481, 0.0307], ["Ti", 0.71, 0.7354, 0.9135], ["O", 0.721, 0.9442, 0.4086], ["O", 0.991, 0.9548, 0.9132], ["Ti", 0.3376, 0.2583, 0.3031], ["O", 0.8939, 0.4669, 0.052], ["O", 0.6412, 0.8112, 0.0428], ["O", 0.2745, 0.3655, 0.4503], ["O", 0.13, 0.5676, 0.0996], ["Ti", 0.8383, 0.0157, 0.5198], ["O", 0.4159, 0.9557, 0.0487], ["O", 0.9751, 0.6971, 0.9725], ["Ga", 0.2526, 0.9403, 0.0765], ["O", 0.6065, 0.5332, 0.4083], ["O", 0.5545, 0.7868, 0.4765], ["Ga", 0.9618, 0.0542, 0.7883], ["O", 0.2077, 0.527, 0.6459], ["O", 0.1906, 0.8081, 0.993], ["O", 0.1033, 0.5542, 0.4189], ["Ti", 0.2712, 0.7878, 0.3193], ["O", 0.1858, 0.9141, 0.2284], ["O", 0.7472, 0.3304, 0.3895], ["Ti", 0.1443, 0.2651, 0.4851], ["O", 0.4203, 0.522, 0.558]]}, "run_times": ["r²SCAN and HSE06 on the channel in our DFT code, 2 runs (3 to 12 atoms): 22 to 28 s each on 16 vCPUs (AMD EPYC, Intel Xeon).", "melt, quench and vibrations of the glass with PET-MAD, 6 runs (110 atoms): 2,395 to 4,242 s each on 4 vCPUs (AMD EPYC).", "r²SCAN relaxation of the glass in our DFT code, 6 runs (110 atoms): 220 to 949 s each on 16 vCPUs (AMD EPYC, Intel Xeon).", "levels of the glass in our DFT code, once with HSE06 and twice with dielectric-dependent PBE0, 6 runs (110 atoms): 337 to 811 s each on 16 vCPUs (AMD EPYC, Intel Xeon).", "melt and quench of the film with PET-MAD, 16 runs (133 atoms): 2,153 to 2,574 s each on 4 vCPUs (AMD EPYC).", "relaxation of the sheet on the film with PET-MAD and D3, 16 runs (169 atoms): 456 to 1,053 s each on 4 vCPUs (AMD EPYC).", "r²SCAN+rVV10 relaxation of the stack in our DFT code, 16 runs (169 atoms): 63 to 134 s each on 16 vCPUs (AMD EPYC, Intel Xeon)."]}